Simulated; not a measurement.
{"formula": "Cs2Sb2O5", "space_group": "P1", "property": "spin–orbit splittings at the band edges", "method": {"name": "r²SCAN with spin–orbit coupling", "program": "dft", "known_error": "In our tests on 11 semiconductors with no atom heavier than tellurium, r²SCAN's split-off energies were typically 5% under the measured ones (in Carrier and Wei, arXiv:cond-mat/0403409), while its gaps are usually too narrow, and its spin splittings have had only one test against measurement (Sakano et al., arXiv:1205.3005)."}, "notes": ["The bands, and so the gap, were made self-consistent with spin–orbit coupling, with no atom moved.", "Coordinates of k are in the reciprocal axes of the conventional cell.", "The remaining notes are on the crystal's structure and ground state.", "The gap in r²SCAN is typically 20 to 30% too narrow, by our tests."], "caution": "The crystal's structure or ground state is in some doubt; see the notes after the results.", "structure": {"cell": {"a": 5.51, "b": 7.024, "c": 6.793, "alpha": 61.77, "beta": 70.68, "gamma": 63.67}, "sites": [["Cs", "1a", 0, 0, 0], ["Cs", "1a", 0.2176, 0.2833, 0.3035], ["Sb", "1a", 0.4138, 0.5639, 0.6015], ["Sb", "1a", 0.7716, 0.7373, 0.7112], ["O", "1a", 0.0751, 0.4621, 0.8344], ["O", "1a", 0.0899, 0.8516, 0.5184], ["O", "1a", 0.5117, 0.5534, 0.8645], ["O", "1a", 0.5838, -0.0389, 0.8322], ["O", "1a", 0.6647, 0.7788, 0.4447]], "relaxed_in": "r²SCAN", "starting_structure": "a guess, made by putting other elements into a known structure and scaling its cell"}, "values": {"r²SCAN_gap_without_the_coupling_eV": 3.88, "r²SCAN_gap_with_the_coupling_eV": 3.85, "valence_top_at": "near k = (0.18, 0.43, −0.2)", "conduction_bottom_at": "zone-boundary point k = (0, 0, 0.5)", "valence_spin_splitting_meV": 30, "conduction_spin_splitting_meV": 0, "conduction_spin_splitting_coefficient_α_eV_Å": 0.13}, "ground_state": {"method": "r²SCAN", "program": "dft", "energy_above_hull_meV_per_atom": 31, "magnetic_order": "none"}, "notes_on_the_results": {"notes": ["Without the coupling, neither edge is a threefold level that lies clear of the other bands, so no split-off energy is given.", "Spins at the valence edge: the band's two branches lie 30 meV apart, with their spins roughly along [3 2 −2]. The edge is a valley away from the k-points at which time reversal makes them meet, so it has no linear coefficient. Of such points the band comes nearest to the edge at the zone-boundary point k = (0, 0.5, 0.5), 60 meV lower, near which its branches part by 2αk, with α of 0.09 eV Å roughly along [3 −3 1] and next to nothing across it.", "Spins at the conduction edge: the band's two branches lie within 1 meV of each other. Near the zone-boundary point k = (0, 0, 0.5) they part by 2αk, with a linear coefficient α of 0.13 eV Å roughly along [0 0 1], 0.07 roughly along [3 1 −1], and next to nothing at right angles to both. The spins mix Rashba's pattern with Dresselhaus's. Their component along any one axis makes up at most 75% of their squared length, with each direction of k weighted by its splitting squared. Rashba's pattern makes up 63% of the spins' squared length, with the same weights.", "The remaining notes are on the crystal's structure and ground state.", "The crystal's relaxation moved far from the starting structure."]}, "run_times": {"this_property": ["r²SCAN+SOC single point with band energies (9 atoms, 48 k-points, with a search for the band edges over many further k-points): 42 s on 16 vCPUs (Intel Xeon)."]}}